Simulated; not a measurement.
{"material": "amorphous SiO₂/largely crystalline HfO₂ with an oxide layer of 50% Be and 50% Ho, at 10.9×10¹⁴ cations/cm²", "family": "thinner and thicker dipole layers between amorphous silica and largely crystalline hafnia", "design": {"dopant": "Ho", "codopant": "Be", "share": 50, "cations": 12}, "added_cations_1e14_per_cm2": {"Be": 5.44, "Ho": 5.44}, "method": "Learned potentials made this structure. NEP89 quenched the two films, and PET-MAD relaxed them, and then, with every mass set to 25 u, melted the middle of the stack at 5000 K, held it at 3200 K for 4.5 ps, cooled it to 1400 K in 9 ps and then to 100 K, and relaxed it. r²SCAN in our DFT code at 500 eV (PAW, Γ point, dipole correction) then relaxed it for up to 12 steps, towards 0.12 eV/Å. Atoms tagged 0 stayed where the potentials put them, and those tagged 2 moved as one body. The undoped stacks' and crystalline oxides' values were calculated beforehand in our DFT code, with the same PAW files. A threshold shift is the vacuum step of a blank, which is the same stack with a layer of HfO₂, less this stack's. The learned potential is poor for open 4f shells, so it melted Y in place of Ho, and only the DFT relaxation tells the two apart. There Ho is trivalent, with its 4f electrons held in the core, so their levels are left out of the gap. The blank's layer has as many cations as this one. What HSE06 adds to the blank is taken from a blank with eight. No cell was tested for whether bonds still join the silica to the hafnia.", "check_against_measurements": "At this dose the method failed its check. With La, Al and Y, mean shifts from the blank were 0.37 V off, where predicting no shift gives 0.29, though the three came out in the measured order. From the stack with no layer, which wasn't the check's zero, they were 0.20 V off. The measured values were interpolated or scaled from other doses, and the other elements and quantities are unchecked at this one. No measured shift was compared for Be. No measured shift was compared for Ho.", "limits": "There is no silicon channel, gate metal or fixed charge, and the layer was put at the interface by hand. The potentials have no explicit long-range electrostatics. PET-MAD's energies favour large dipoles more than r²SCAN's do, so it probably exaggerates differences between layers. The slab's free faces can set its gap. The melt's height is fixed by an assumed volume for each oxide, which the added thickness mostly repeats.", "note": "This is one small glass. Its step scatters from glass to glass by 0.6 to 1.2 V, depending on the layer, so only the mean of many is a prediction. A state's shares are as our DFT code divides it among the atoms, and another division would give other shares.", "caution": "Some of these results are doubtful; see the notes after them.", "zero_of_the_shifts": "The blank only adds HfO₂ to HfO₂, which should shift nothing, yet its vacuum step lies 0.41 ± 0.05 V from that of the stack with no layer, for an unknown cause. So the zero of these shifts is unsure by about that much, and those from the blank were mostly more negative than the measured ones. This layer's mean shift is negative from the blank and positive from the stack with no layer, so the calculation doesn't show which way it moves a threshold.", "threshold_shift_of_all_cells_V": {"mean": -0.375, "standard_error": 0.075, "cells": 128, "mean_from_the_stack_with_no_layer": 0.035}, "r2SCAN": {"vacuum_step_hafnia_less_silica_eV": -1.276, "slab_gap_eV": 3.846, "highest_filled_state_shares": {"O": 0.94, "Si": 0.0, "Hf": 0.03, "Ho": 0.03, "Be": 0.0}, "lowest_empty_state_shares": {"O": 0.41, "Si": 0.0, "Hf": 0.58, "Ho": 0.0, "Be": 0.0}, "threshold_shift_V": -0.795, "largest_force_left_eV_per_angstrom": 0.04, "dopants": {"Be": {"effective_coordination_number": 3.08, "oxygen_bond_angstrom": 1.552, "share_of_its_oxygens_on_Si": 0.47, "share_of_its_oxygens_on_Hf": 0.53}, "Ho": {"effective_coordination_number": 5.47, "oxygen_bond_angstrom": 2.26, "share_of_its_oxygens_on_Si": 0.38, "share_of_its_oxygens_on_Hf": 0.54}}, "Si_O_Si_bridges": 42, "oxygens_on_one_Si": 12, "O_O_bonds": 0}, "structure_from_the_learned_potentials": {"cell_angstrom": [10.5, 10.5, 30.0], "elements": "O O O Si O O Si Si O O O O O O Si O O Si Si O O O Si O O Si Si Si Si O O O Si Si O O O O O O O O O Si O Si O O O O O O Si Si Si O Si O Si O Si O O Si O Si Si O O O O O O O Hf Hf O O O Hf O O O Hf O Hf Hf O O O O Hf O Hf O O Hf O Hf O Hf O O Hf O Hf O O O O O O Hf O O O O Hf Hf Hf O O O O O Hf O Hf O O O Hf Hf Hf O O Hf O Hf O O O O O Ho Be O Ho Be O O O Be Ho Be O Be O O O Ho O O Ho O O Ho O Be O O", "tags": "010101000100110001111001111100000010100001110011001100111000000011110011212111122111122221111111211112222122122221112211222111121211211221221121111111111111111111111111111", "positions_angstrom": [[1.491, 1.993, 9.068], [2.975, 3.57, 10.744], [9.067, 2.102, 5.562], [1.472, 7.597, 14.377], [9.126, 8.83, 7.72], [3.714, 5.525, 12.15], [10.117, 4.784, 8.444], [3.852, 3.66, 6.731], [1.049, 8.034, 7.787], [8.303, 9.996, 13.361], [8.272, 7.332, 5.72], [5.706, 0.946, 8.289], [7.167, 2.276, 9.843], [0.174, 10.151, 9.358], [5.2, 6.271, 7.346], [8.322, 10.027, 5.525], [3.523, 3.583, 8.291], [0.871, 0.883, 10.163], [4.063, 3.94, 11.893], [6.922, 1.436, 12.379], [9.18, 6.173, 12.191], [2.605, 4.09, 5.819], [10.39, 8.672, 8.722], [2.055, 0.09, 11.022], [7.409, 10.397, 16.865], [6.953, 2.719, 11.374], [9.733, 2.842, 12.238], [3.455, 2.394, 14.61], [1.323, 4.971, 6.193], [8.034, 4.657, 5.916], [4.728, 7.453, 6.34], [4.507, 6.543, 8.793], [7.152, 0.854, 9.04], [3.943, 8.838, 6.636], [2.688, 7.306, 10.392], [4.949, 4.838, 6.641], [10.039, 4.953, 10.022], [9.481, 3.463, 7.74], [6.614, 1.457, 5.843], [8.233, 0.871, 7.821], [0.058, 4.29, 5.454], [7.253, 10.137, 10.079], [3.721, 3.006, 13.139], [3.853, 7.914, 9.456], [1.112, 4.947, 7.822], [1.286, 8.006, 6.174], [10.43, 1.806, 11.145], [3.926, 1.333, 9.956], [4.82, 10.1, 6.209], [6.773, 6.34, 7.607], [8.347, 3.519, 11.707], [10.099, 7.665, 10.006], [9.26, 3.594, 6.123], [5.319, 1.043, 6.699], [2.991, 2.597, 9.458], [2.487, 7.654, 13.09], [3.697, 0.049, 10.941], [9.29, 6.03, 7.804], [9.034, 8.709, 6.095], [0.013, 8.662, 5.446], [8.076, 6.075, 6.723], [2.578, 8.879, 5.786], [1.52, 6.485, 5.697], [8.101, 0.973, 6.198], [9.295, 1.943, 13.528], [2.567, 6.62, 11.848], [10.124, 6.324, 10.889], [1.026, 6.05, 11.74], [3.565, 8.89, 8.215], [4.25, 2.17, 6.303], [4.473, 0.135, 12.341], [4.444, 9.087, 10.478], [6.937, 5.418, 23.848], [1.96, 1.805, 14.75], [4.225, 5.655, 23.948], [0.999, 8.756, 19.255], [3.19, 1.453, 20.111], [8.036, 1.873, 19.014], [3.463, 9.543, 16.4], [4.342, 1.752, 23.987], [8.249, 0.303, 23.99], [5.171, 2.411, 17.704], [7.711, 3.762, 20.659], [8.587, 7.662, 20.351], [5.747, 9.482, 14.399], [7.007, 7.345, 23.161], [1.443, 3.611, 22.378], [5.304, 7.368, 24.38], [0.023, 3.535, 23.967], [1.575, 1.606, 17.728], [9.246, 9.247, 19.262], [5.311, 10.203, 16.419], [0.654, 8.963, 14.651], [1.326, 1.919, 19.555], [8.374, 1.35, 21.667], [5.693, 8.271, 16.738], [9.6, 9.125, 23.783], [3.656, 3.591, 15.638], [3.963, 5.314, 20.218], [6.886, 7.371, 13.052], [7.544, 10.308, 18.819], [8.066, 8.103, 24.554], [8.352, 6.228, 22.016], [9.216, 5.154, 23.541], [5.732, 2.001, 22.554], [4.978, 1.82, 19.546], [2.756, 2.161, 22.905], [4.936, 5.442, 22.133], [8.997, 5.92, 19.175], [2.371, 5.067, 23.384], [3.02, 0.044, 24.147], [8.524, 9.058, 22.072], [6.427, 3.923, 22.399], [3.932, 5.195, 18.2], [3.456, 9.527, 21.777], [0.14, 7.433, 20.654], [10.299, 6.814, 24.027], [4.215, 8.982, 23.617], [4.764, 8.984, 20.143], [6.544, 7.312, 15.123], [4.673, 3.702, 24.462], [5.533, 0.062, 24.107], [8.06, 3.342, 23.446], [10.343, 3.584, 19.143], [0.479, 8.919, 17.365], [8.446, 4.002, 18.627], [6.208, 0.438, 20.545], [9.427, 1.847, 23.324], [10.043, 0.969, 15.958], [0.248, 0.397, 23.934], [2.316, 6.268, 20.931], [5.024, 4.268, 16.853], [6.869, 0.162, 22.481], [0.59, 5.445, 19.846], [2.026, 3.862, 20.392], [2.918, 7.395, 23.843], [1.729, 0.265, 22.414], [4.849, 7.028, 19.926], [1.335, 6.872, 22.636], [5.84, 8.816, 22.214], [0.434, 1.933, 21.797], [0.078, 5.118, 21.939], [0.877, 8.841, 22.75], [1.06, 10.48, 20.34], [9.031, 9.704, 15.365], [7.902, 6.209, 13.149], [1.198, 6.526, 18.345], [1.569, 0.03, 16.215], [4.839, 0.098, 13.809], [6.884, 8.526, 19.723], [7.712, 5.497, 14.537], [8.392, 7.655, 15.931], [8.096, 4.836, 15.87], [0.05, 2.814, 15.224], [8.177, 0.97, 13.146], [9.529, 4.531, 16.479], [8.056, 2.253, 20.511], [5.124, 3.624, 20.458], [5.268, 10.303, 18.51], [5.636, 3.699, 11.516], [6.665, 9.413, 12.077], [0.135, 3.937, 13.03], [3.01, 8.698, 19.07], [10.393, 6.764, 16.565], [7.128, 4.38, 17.069], [5.174, 5.998, 15.776], [3.701, 7.409, 17.207], [0.362, 6.369, 14.277], [0.028, 5.502, 13.061], [4.539, 1.172, 14.877], [2.142, 7.096, 15.759]]}, "structure_after_r2SCAN": {"cell_angstrom": [10.5, 10.5, 30.0], "elements": "O O O Si O O Si Si O O O O O O Si O O Si Si O O O Si O O Si Si Si Si O O O Si Si O O O O O O O O O Si O Si O O O O O O Si Si Si O Si O Si O Si O O Si O Si Si O O O O O O O Hf Hf O O O Hf O O O Hf O Hf Hf O O O O Hf O Hf O O Hf O Hf O Hf O O Hf O Hf O O O O O O Hf O O O O Hf Hf Hf O O O O O Hf O Hf O O O Hf Hf Hf O O Hf O Hf O O O O O Ho Be O Ho Be O O O Be Ho Be O Be O O O Ho O O Ho O O Ho O Be O O", "tags": "010101000100110001111001111100000010100001110011001100111000000011110011212111122111122221111111211112222122122221112211222111121211211221221121111111111111111111111111111", "positions_angstrom": [[1.491, 1.993, 9.068], [2.956, 3.621, 10.712], [9.067, 2.102, 5.562], [1.504, 7.766, 14.282], [9.126, 8.83, 7.72], [3.734, 5.597, 12.081], [10.117, 4.784, 8.444], [3.852, 3.66, 6.731], [1.049, 8.034, 7.787], [8.259, 10.148, 13.374], [8.272, 7.332, 5.72], [5.706, 0.946, 8.289], [7.187, 2.302, 9.792], [0.16, 10.162, 9.354], [5.2, 6.271, 7.346], [8.322, 10.027, 5.525], [3.523, 3.583, 8.291], [0.854, 0.896, 10.163], [4.097, 4.024, 11.793], [6.878, 1.564, 12.346], [9.186, 6.236, 12.171], [2.605, 4.09, 5.819], [10.39, 8.672, 8.722], [2.039, 0.102, 11.012], [7.494, 10.625, 16.722], [6.956, 2.808, 11.299], [9.728, 2.92, 12.211], [3.504, 2.568, 14.523], [1.323, 4.971, 6.193], [8.034, 4.657, 5.916], [4.728, 7.453, 6.34], [4.507, 6.543, 8.793], [7.152, 0.854, 9.04], [3.943, 8.838, 6.636], [2.653, 7.33, 10.33], [4.949, 4.838, 6.641], [10.061, 4.961, 10.02], [9.481, 3.463, 7.74], [6.614, 1.457, 5.843], [8.233, 0.871, 7.821], [0.058, 4.29, 5.454], [7.254, 10.16, 10.092], [3.841, 3.065, 13.032], [3.858, 7.922, 9.449], [1.112, 4.947, 7.822], [1.286, 8.006, 6.174], [10.432, 1.842, 11.154], [3.918, 1.354, 9.958], [4.82, 10.1, 6.209], [6.773, 6.34, 7.607], [8.358, 3.591, 11.634], [10.104, 7.672, 9.991], [9.26, 3.594, 6.123], [5.319, 1.043, 6.699], [2.978, 2.609, 9.457], [2.519, 7.751, 12.994], [3.676, 0.061, 10.93], [9.29, 6.03, 7.804], [9.034, 8.709, 6.095], [0.013, 8.662, 5.446], [8.076, 6.075, 6.723], [2.578, 8.879, 5.786], [1.52, 6.485, 5.697], [8.101, 0.973, 6.198], [9.256, 2.07, 13.521], [2.565, 6.672, 11.798], [10.133, 6.34, 10.874], [1.034, 6.09, 11.728], [3.565, 8.89, 8.215], [4.25, 2.17, 6.303], [4.447, 0.159, 12.328], [4.429, 9.101, 10.473], [7.157, 5.77, 23.677], [1.981, 2.047, 14.647], [4.445, 6.007, 23.777], [1.146, 9.114, 19.085], [3.358, 1.804, 19.973], [8.231, 2.209, 18.835], [3.524, 9.721, 16.346], [4.561, 2.104, 23.816], [8.469, 0.656, 23.819], [5.293, 2.644, 17.54], [7.925, 4.099, 20.503], [8.782, 8.0, 20.178], [5.737, 9.593, 14.359], [7.226, 7.698, 22.99], [1.663, 3.963, 22.208], [5.523, 7.72, 24.21], [0.243, 3.888, 23.796], [1.707, 1.774, 17.581], [9.411, 9.614, 19.114], [5.368, 10.402, 16.371], [0.728, 9.169, 14.488], [1.496, 2.239, 19.385], [8.604, 1.701, 21.493], [5.762, 8.48, 16.732], [9.819, 9.478, 23.612], [3.763, 3.796, 15.496], [4.138, 5.592, 20.072], [6.932, 7.546, 13.002], [7.71, 10.634, 18.677], [8.285, 8.456, 24.383], [8.572, 6.58, 21.846], [9.435, 5.507, 23.37], [5.952, 2.354, 22.383], [5.152, 2.133, 19.406], [2.975, 2.514, 22.734], [5.155, 5.794, 21.962], [9.226, 6.268, 18.964], [2.591, 5.42, 23.214], [3.24, 0.396, 23.976], [8.744, 9.411, 21.901], [6.647, 4.276, 22.228], [4.015, 5.399, 18.069], [3.666, 9.863, 21.609], [0.337, 7.785, 20.468], [10.518, 7.167, 23.856], [4.434, 9.334, 23.446], [4.925, 9.253, 19.98], [6.596, 7.547, 15.094], [4.892, 4.055, 24.291], [5.753, 0.415, 23.936], [8.28, 3.694, 23.275], [10.558, 3.905, 18.98], [0.56, 9.155, 17.19], [8.644, 4.316, 18.466], [6.452, 0.812, 20.371], [9.646, 2.199, 23.153], [10.133, 1.148, 15.89], [0.467, 0.75, 23.764], [2.517, 6.608, 20.77], [5.112, 4.514, 16.72], [7.089, 0.514, 22.31], [0.797, 5.776, 19.689], [2.238, 4.213, 20.222], [3.138, 7.748, 23.672], [1.948, 0.618, 22.243], [4.986, 7.31, 19.667], [1.555, 7.225, 22.465], [6.06, 9.168, 22.043], [0.658, 2.286, 21.625], [0.291, 5.468, 21.766], [1.097, 9.194, 22.579], [1.228, 10.82, 20.177], [9.132, 9.883, 15.309], [7.922, 6.375, 13.122], [1.435, 6.83, 18.188], [1.666, 0.23, 16.035], [4.793, 0.178, 13.793], [7.063, 8.838, 19.574], [7.745, 5.677, 14.494], [8.484, 7.848, 15.89], [8.16, 5.071, 15.819], [0.068, 2.991, 15.162], [8.118, 1.114, 13.146], [9.6, 4.726, 16.406], [8.252, 2.59, 20.339], [5.338, 3.938, 20.298], [5.385, 10.595, 18.42], [5.658, 3.82, 11.356], [6.637, 9.536, 12.096], [0.116, 4.035, 13.006], [3.143, 9.0, 18.953], [10.492, 6.98, 16.511], [7.197, 4.691, 17.02], [5.192, 6.253, 15.669], [3.732, 7.611, 17.149], [0.377, 6.543, 14.229], [0.021, 5.611, 13.059], [4.511, 1.294, 14.827], [2.189, 7.31, 15.661]]}, "notes_on_the_results": {"known_limit": "Where our DFT code holds a lanthanide's 4f shell in the core, it uses pslibrary's PAW files with an added f projector. That projector was set by agreement with VASP, so a repeat in VASP isn't wholly independent. "}, "run_times": ["melt and quench of 2 cells with the learned potential PET-MAD, 64 runs (171 atoms): 2,297 to 5,352 s each on 4 vCPUs (AMD EPYC, Intel Xeon).", "r²SCAN relaxation in our DFT code, 128 runs (171 atoms): 134 to 730 s each on 16 vCPUs (AMD EPYC, Intel Xeon).", "HSE06 single point in our DFT code, 4 runs (171 atoms): 404 to 484 s each on 16 vCPUs (AMD EPYC)."]}